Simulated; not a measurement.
{"formula": "Li2La2Ge3", "space_group": "Cmcm", "property": "relaxed structure and formation energy", "method": {"name": "r²SCAN", "program": "dft", "known_error": "On alloys and other crystals with few anions or none in our tests, it missed measured formation enthalpies by 0.05 eV per atom and volumes by 1.5% on average. Its competing phases and elements may have used one too. Put on one zero, their energies agreed within 0.13 meV per atom in nine of ten, but about one magnetic run in fifty ended in another state."}, "notes": ["A learned potential took the relaxation's first steps, and DFT finished it. No distortion of lower symmetry was looked for, except any that an order of spins or orbitals brings, so the crystal may be unstable against one.", "The hull is built from a list of measured and predicted phases of these elements, in the same method. Most of those were relaxed by a learned potential and then loosely by DFT, which in a few left the potential's cell as it was.", "The states at the Fermi level are averaged over about 0.1 eV.", "A label such as La1 counts that element's sites, in the structure's order.", "The formation energy is relative to bcc Li, double hcp La and diamond Ge.", "Our list of phases has no other structure of this formula, so none was compared."], "values": {"formation_energy_eV_per_atom": -0.814, "energy_above_hull_meV_per_atom": 0, "cohesive_energy_eV_per_atom": 4.05, "band_gap_eV": 0.0, "states_at_fermi_level_per_eV_per_atom": 0.16, "unenhanced_sommerfeld_coefficient_mJ_per_K2_per_mol_of_atoms": 0.37, "density_g_per_cm3": 5.56, "volume_Å3_per_atom": 21.75, "magnetic_order": "none", "dimensions_of_bonding": 3, "is_polar": false, "nearest_neighbours_Å": {"Ge–Ge": 2.5, "Li–Ge": 2.63, "Li–La": 3.15, "La–Ge": 3.19}, "neighbours": {"Li": "4 Ge (1 at 2.63, 2 at 2.69 and 1 at 2.79 Å), 1 Li at 2.65 Å and 5 La (1 at 3.15, 2 at 3.21 and 2 at 3.71 Å) [2 more Li at 3.35 Å]", "La1": "6 Li (2 at 3.15 and 4 at 3.21 Å) and 8 Ge (6 at 3.22 and 2 at 3.70 Å)", "La2": "9 Ge (1 at 3.19, 4 at 3.21 and 4 at 3.37 Å) and 4 Li at 3.71 Å", "Ge1": "6 Li (4 at 2.69 and 2 at 2.79 Å) and 5 La (1 at 3.19, 2 at 3.22 and 2 at 3.70 Å)", "Ge2": "2 Ge at 2.50 and 2.52 Å, 1 Li at 2.63 Å and 6 La (2 at 3.21, 2 at 3.22 and 2 at 3.37 Å)"}, "lowest_mixture_of_other_formulas": [{"formula": "Li12La11Ge16", "space_group": "Immm", "share_of_atoms": 0.76, "formation_energy_eV_per_atom": -0.801}, {"formula": "LiLaGe2", "space_group": "Pnma", "share_of_atoms": 0.182, "formation_energy_eV_per_atom": -0.783, "structure_is_from": "the Materials Project"}, {"formula": "LiLa4Ge4", "space_group": "Pnma", "share_of_atoms": 0.058, "formation_energy_eV_per_atom": -0.915, "structure_is_by_analogy": true}], "energy_above_that_mixture_meV_per_atom": -10}, "measured": ["Measured at 200 K: a = 4.531 Å, b = 19.001 Å and c = 7.008 Å (Guo et al., Inorganic Chemistry, 2012; COD 4328548). The relaxed volume is 0.9% larger. In the measured cell, the relaxed fractional coordinates put every atom within 0.02 Å of its measured place.", "Measured: volume 21.55 Å³/atom (200 K, diffraction)."], "structure": {"cell": {"a": 4.548, "b": 19.033, "c": 7.036}, "sites": [["Li", "8f", 0, 0.1896, 0.0616], ["La", "4c", 0, 0.3399, 0.25], ["La", "4c", 0, 0.5523, 0.25], ["Ge", "4c", 0, 0.72, 0.25], ["Ge", "8f", 0, 0.0604, 0.5709]], "relaxed_in": "r²SCAN", "before_relaxation": {"source": "a measured one from the Crystallography Open Database", "space_group": "Cmcm", "cell": {"a": 4.531, "b": 19.001, "c": 7.008}, "sites": [["Li", "8f", 0, 0.1898, 0.06], ["La", "4c", 0, 0.3402, 0.25], ["La", "4c", 0, 0.5518, 0.25], ["Ge", "4c", 0, 0.7199, 0.25], ["Ge", "8f", 0, 0.0605, 0.5699]]}}, "notes_on_the_results": {"notes": ["The relaxed crystal is itself among the listed phases, and the Materials Project or the COD lists a sample in its space group.", "No moments survive from a start with parallel spins.", "It has no gap, as the valence and conduction bands overlap, by at least 0.37 eV."]}, "run_times": {"relaxation_and_ground_state": ["r²SCAN single point, 2 runs (14 atoms): 17 s (135 k-points, light settings) and 19 s (36 k-points, spin-polarised) on 4 vCPUs (AMD EPYC).", "r²SCAN single point, 2 runs (14 atoms): 11 s (135 k-points, spin-polarised, light settings) and 14 s (360 k-points) on 16 vCPUs (AMD EPYC).", "r²SCAN relaxation, 2 runs (14 atoms): 10 s (60 k-points, 5 steps) and 13 s (120 k-points, 3 steps) on 16 vCPUs (AMD EPYC).", "r²SCAN single point with band energies, 4 runs (14 atoms, 162 k-points): from 10 s (bands at 38 k-points) to 44 s (bands at 494 k-points) on 16 vCPUs (AMD EPYC), summing to 91 s.", "Together these used 39 vCPU-minutes."]}}